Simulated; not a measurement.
{"material": "amorphous Hf₀.₉Be₀.₁O₁.₉ on monolayer MoSe₂", "family": "amorphous insulators on monolayer channels", "design": {"channel": "MoSe2", "host": "Hf", "guest": "Be", "share": 0.1, "nitrogen": 0}, "what": "one periodic stack of amorphous Hf₀.₉Be₀.₁O₁.₉ and monolayer MoSe₂, with two interfaces", "formula": "Be4Hf37Mo12H8O82Se24", "method": "A stack is periodic, with one perfect trigonal prismatic sheet of 12 formula units between the two faces of a film of the insulator. The film was melted and quenched alone by the learned potential PET-MAD, with every mass set to 25 u, and four hydrogens on each face, which extra anions balance (two H₂O in an oxide). Restraints kept it within 21 Å, the anions apart, and each hydrogen on an anion near its face. That potential, with D3's dispersion, laid the sheet on the film and set the stack's height. Then r²SCAN+rVV10 relaxed its atoms for up to about eight steps at Γ, and r²SCAN at one other k-point lined up the sheet and the film's middle by the potentials at their atoms. The insulator's edges are medians over 6 cells of the glass alone, which PET-MAD quenched and r²SCAN relaxed. They are from PBE0 with 1/ε∞ of exact exchange, in one snapshot of PET-MAD's zero-point and 300 K vibrations. The sheet is cut from the 2H crystal, as r²SCAN+rVV10 relaxes that. Its edges are the free sheet's in HSE06, each moved as spin–orbit coupling moves r²SCAN's. The code is our DFT code, but for the crystal, the spin–orbit shifts and the glass's ε∞, which are VASP's.", "check_against_measurements": {"summary": "This method failed its check, against 20 barriers for holes by photoemission on MoS₂ and WS₂ of one or more layers. A change of insulator was 1.31 eV off (root mean square), where 0.5 was allowed and predicting no change gives 1.28. The values were 1.0 eV off, and the worst, one each of TiO₂ and ZnO, 2.5 eV. Three changes of channel on silica were 0.95 eV off, against 0.57. Six conduction edges by internal photoemission were from 0.4 eV too low to 1.4 eV too high. These figures are from before hydrogen was tethered to the anions in the melt. The channel's gap, which the barrier for electrons subtracts, is unchecked, as are the density, the permittivity and the bonds.", "properties": {}}, "caveats": ["The barriers rest on the dipoles of the film's faces, which the potential and the assumed amount of hydrogen set, and the standard errors leave that out. The potential feels no long-range field, and nothing keeps a film unpolarised. So a stack's barriers are for the film's middle, between faces whose own can differ by 2 eV. An insulator that is grown on a sheet may meet it quite differently, and its screening of the sheet's gap isn't included.", "A stack has a gap if r²SCAN gives it over 0.3 eV at its one k-point. The others are averaged in, and the mean is unsound if they are the majority.", "By our own rule, a cell is partly crystallised if its cations' strongest Bragg peak is over half a perfect crystal's. Glassy ones have 0.15 to 0.4 of it, and some lie between.", "The hybrid's gaps of these glasses can miss those of real films by about 2 eV either way. Silica's is 9.9 eV against a measured 8.9 (Afanas'ev and Stesmans, 2000).", "The quick quench leaves defects in some films, such as molecules of water, or silicon with under four anions."], "this_stack": {"electron_barrier_ev": 2.205, "hole_barrier_ev": 2.088, "r2scan_gap_at_one_k_point_ev": 1.987}, "mean_of_all_stacks": {"electron_barrier_ev": 1.829, "hole_barrier_ev": 2.462, "percent_with_a_gap": 100.0}, "partly_crystallised": false, "strongest_bragg_peak_of_the_cations": 0.321, "closest_pair_across_without_hydrogen": {"atoms": "Se–O", "angstrom": 2.9}, "hydrogens_on_no_anion": 0, "oxygens_with_two_or_more_hydrogens": 1, "quench_ps": 13.8, "structure_from_learned_potential": {"lattice_angstrom": [[11.46, 0.0, 0.0], [-5.73, 9.924, 0.0], [0.0, 0.0, 22.477]], "sites_fractional": [["Mo", 0.1568, 0.6798, 0.0589], ["Se", 0.8241, 0.3446, 0.9857], ["Se", 0.8248, 0.3488, 0.1328], ["Mo", 0.325, 0.0124, 0.0606], ["Se", 0.9911, 0.6794, 0.9845], ["Se", 0.9889, 0.6798, 0.1314], ["Mo", 0.1576, 0.1797, 0.0604], ["Se", 0.8234, 0.8466, 0.985], ["Se", 0.8243, 0.8454, 0.1325], ["Mo", 0.3245, 0.5138, 0.0603], ["Se", 0.9917, 0.1796, 0.986], ["Se", 0.9904, 0.1798, 0.1338], ["Mo", 0.491, 0.8464, 0.06], ["Se", 0.1575, 0.5127, 0.9862], ["Se", 0.1565, 0.5134, 0.1327], ["Mo", 0.4919, 0.3465, 0.0612], ["Se", 0.1599, 0.014, 0.9866], ["Se", 0.1566, 0.0119, 0.1332], ["Mo", 0.657, 0.6794, 0.059], ["Se", 0.3249, 0.3464, 0.9883], ["Se", 0.3242, 0.3468, 0.1343], ["Mo", 0.8245, 0.0129, 0.0599], ["Se", 0.4888, 0.6798, 0.9861], ["Se", 0.492, 0.6803, 0.1336], ["Mo", 0.6591, 0.1798, 0.0608], ["Se", 0.3248, 0.8471, 0.986], ["Se", 0.3235, 0.8444, 0.133], ["Mo", 0.8236, 0.5128, 0.0583], ["Se", 0.4933, 0.1793, 0.9883], ["Se", 0.4915, 0.1794, 0.1346], ["Mo", 0.9903, 0.8456, 0.0587], ["Se", 0.6554, 0.5116, 0.9855], ["Se", 0.6593, 0.5149, 0.1331], ["Mo", 0.9902, 0.3458, 0.0596], ["Se", 0.6582, 0.0135, 0.9866], ["Se", 0.6582, 0.0126, 0.1339], ["O", 0.3922, 0.7892, 0.5175], ["O", 0.2627, 0.816, 0.7346], ["O", 0.0469, 0.5594, 0.7189], ["O", 0.1791, 0.457, 0.2796], ["O", 0.1311, 0.516, 0.3782], ["O", 0.1062, 0.7459, 0.4456], ["O", 0.2191, 0.9881, 0.3691], ["Be", 0.5765, 0.5562, 0.7994], ["Hf", 0.447, 0.2515, 0.7214], ["O", 0.88, 0.9716, 0.7813], ["O", 0.6518, 0.2066, 0.4418], ["O", 0.7284, 0.3724, 0.6021], ["O", 0.4262, 0.1525, 0.6425], ["O", 0.9802, 0.8427, 0.3667], ["Hf", 0.4392, 0.1416, 0.4689], ["O", 0.8674, 0.674, 0.5883], ["Hf", 0.1023, 0.7072, 0.7882], ["Hf", 0.0259, 0.7285, 0.6442], ["O", 0.9718, 0.19, 0.5066], ["O", 0.8933, 0.5858, 0.8013], ["O", 0.4381, 0.1899, 0.3731], ["Hf", 0.2538, 0.2917, 0.8157], ["O", 0.8154, 0.0124, 0.2628], ["O", 0.7545, 0.8045, 0.3482], ["Hf", 0.2509, 0.1889, 0.3629], ["O", 0.8767, 0.3616, 0.4925], ["O", 0.13, 0.1612, 0.5804], ["O", 0.6247, 0.5082, 0.5471], ["O", 0.7372, 0.2145, 0.7013], ["Hf", 0.8004, 0.6666, 0.3907], ["Hf", 0.7134, 0.3778, 0.5122], ["Hf", 0.6385, 0.8477, 0.626], ["O", 0.7428, 0.1076, 0.5678], ["Hf", 0.1785, 0.2687, 0.5005], ["Hf", 0.3118, 0.5117, 0.3518], ["Hf", 0.9892, 0.5241, 0.4378], ["O", 0.1133, 0.8715, 0.8386], ["O", 0.8434, 0.1294, 0.3848], ["O", 0.0971, 0.6509, 0.2527], ["Hf", 0.9235, 0.1108, 0.5938], ["O", 0.1575, 0.5752, 0.4893], ["Hf", 0.7635, 0.7323, 0.5331], ["Hf", 0.5835, 0.7979, 0.371], ["O", 0.4117, 0.9675, 0.4313], ["O", 0.4744, 0.821, 0.8134], ["O", 0.6842, 0.0307, 0.7763], ["Hf", 0.4572, 0.9107, 0.7369], ["Hf", 0.2616, 0.6155, 0.5676], ["O", 0.4292, 0.7049, 0.6214], ["Hf", 0.3436, 0.6176, 0.8342], ["O", 0.562, 0.3588, 0.451], ["O", 0.8037, 0.0052, 0.6689], ["O", 0.1902, 0.6486, 0.8455], ["O", 0.4761, 0.647, 0.3145], ["O", 0.6453, 0.3791, 0.7142], ["O", 0.9003, 0.8183, 0.4705], ["Hf", 0.0074, 0.4751, 0.305], ["Hf", 0.0936, 0.9154, 0.4462], ["O", 0.5574, 0.7775, 0.7159], ["O", 0.6143, 0.1814, 0.3085], ["O", 0.2691, 0.4342, 0.868], ["O", 0.3862, 0.2257, 0.8676], ["O", 0.2528, 0.0, 0.51], ["O", 0.2843, 0.7995, 0.3479], ["Hf", 0.6272, 0.1573, 0.6227], ["O", 0.9397, 0.3317, 0.7679], ["Be", 0.852, 0.6746, 0.7541], ["O", 0.1278, 0.1157, 0.8527], ["Hf", 0.6766, 0.5079, 0.6403], ["O", 0.855, 0.3795, 0.3701], ["Hf", 0.6634, 0.8258, 0.79], ["O", 0.3067, 0.9593, 0.2642], ["Hf", 0.7709, 0.1343, 0.306], ["O", 0.3516, 0.3628, 0.3077], ["O", 0.5425, 0.6503, 0.838], ["O", 0.897, 0.3036, 0.2637], ["O", 0.1295, 0.9236, 0.6254], ["Hf", 0.8735, 0.138, 0.7371], ["O", 0.9812, 0.2555, 0.6585], ["O", 0.6384, 0.6676, 0.6421], ["Hf", 0.112, 0.8086, 0.3116], ["O", 0.0111, 0.8617, 0.2537], ["O", 0.3048, 0.372, 0.4179], ["O", 0.7117, 0.2822, 0.8125], ["Hf", 0.4281, 0.5674, 0.6756], ["O", 0.4041, 0.6682, 0.4169], ["Hf", 0.0709, 0.994, 0.7836], ["O", 0.6412, 0.9316, 0.4545], ["Hf", 0.9284, 0.9464, 0.2997], ["O", 0.2514, 0.1365, 0.7491], ["O", 0.6839, 0.5049, 0.3417], ["O", 0.091, 0.1231, 0.3147], ["O", 0.4942, 0.1004, 0.7538], ["Be", 0.6508, 0.1566, 0.7666], ["Hf", 0.4797, 0.472, 0.485], ["Hf", 0.6559, 0.3299, 0.3685], ["O", 0.1045, 0.2534, 0.7562], ["O", 0.3155, 0.4659, 0.5262], ["O", 0.14, 0.1185, 0.4401], ["Hf", 0.2616, 0.0896, 0.5885], ["O", 0.7149, 0.6721, 0.7713], ["O", 0.236, 0.4766, 0.6397], ["O", 0.8239, 0.5475, 0.4573], ["O", 0.54, 0.9634, 0.6516], ["Hf", 0.109, 0.4166, 0.7111], ["O", 0.8456, 0.5913, 0.6921], ["O", 0.9714, 0.6235, 0.3481], ["O", 0.4599, 0.4058, 0.7838], ["O", 0.8344, 0.9111, 0.5763], ["Hf", 0.2897, 0.7553, 0.4386], ["Hf", 0.4275, 0.0034, 0.3402], ["Be", 0.5416, 0.83, 0.5018], ["O", 0.463, 0.4109, 0.6618], ["O", 0.3058, 0.5364, 0.7512], ["O", 0.3537, 0.2555, 0.5162], ["O", 0.6363, 0.639, 0.4454], ["Hf", 0.8351, 0.4269, 0.7465], ["O", 0.5483, 0.1789, 0.5414], ["O", 0.5736, 0.9471, 0.3307], ["O", 0.0052, 0.8077, 0.7378], ["Hf", 0.7819, 0.136, 0.4653], ["O", 0.1346, 0.6637, 0.6043], ["O", 0.6012, 0.7626, 0.5403], ["H", 0.1734, 0.6688, 0.2283], ["H", 0.4478, 0.4093, 0.3006], ["H", 0.1772, 0.3964, 0.2495], ["H", 0.3079, 0.0172, 0.233], ["H", 0.6429, 0.2904, 0.8331], ["H", 0.3229, 0.1524, 0.8927], ["H", 0.144, 0.8997, 0.8787], ["H", 0.453, 0.2914, 0.8943]]}, "structure_after_r2scan": {"lattice_angstrom": [[11.46, 0.0, 0.0], [-5.73, 9.924, 0.0], [0.0, 0.0, 22.477]], "sites_fractional": [["Mo", 0.0817, 0.6544, 0.0531], ["Se", 0.7486, 0.3215, 0.9792], ["Se", 0.7502, 0.3231, 0.1274], ["Mo", 0.2483, 0.9886, 0.0546], ["Se", 0.9164, 0.6556, 0.9788], ["Se", 0.9157, 0.6548, 0.1276], ["Mo", 0.082, 0.1554, 0.054], ["Se", 0.7502, 0.8232, 0.9789], ["Se", 0.7488, 0.8215, 0.1272], ["Mo", 0.2486, 0.4883, 0.0532], ["Se", 0.9165, 0.1551, 0.979], ["Se", 0.9153, 0.156, 0.1278], ["Mo", 0.4165, 0.8236, 0.0534], ["Se", 0.0822, 0.4879, 0.9788], ["Se", 0.0814, 0.4873, 0.1268], ["Mo", 0.4155, 0.3226, 0.0547], ["Se", 0.0826, 0.989, 0.9803], ["Se", 0.081, 0.9886, 0.1279], ["Mo", 0.5822, 0.6562, 0.0523], ["Se", 0.2486, 0.32, 0.9808], ["Se", 0.2483, 0.3225, 0.1284], ["Mo", 0.7499, 0.9892, 0.0535], ["Se", 0.4136, 0.6565, 0.979], ["Se", 0.4161, 0.6559, 0.1268], ["Mo", 0.5832, 0.1554, 0.0539], ["Se", 0.2487, 0.8235, 0.98], ["Se", 0.2485, 0.8208, 0.1271], ["Mo", 0.7495, 0.4891, 0.0529], ["Se", 0.4149, 0.1551, 0.9812], ["Se", 0.4164, 0.1555, 0.1284], ["Mo", 0.9157, 0.8212, 0.0535], ["Se", 0.581, 0.4874, 0.9792], ["Se", 0.584, 0.4913, 0.1271], ["Mo", 0.9155, 0.3214, 0.0529], ["Se", 0.5836, 0.9898, 0.9795], ["Se", 0.5837, 0.9891, 0.128], ["O", 0.4171, 0.7913, 0.5225], ["O", 0.2791, 0.8231, 0.737], ["O", 0.0576, 0.579, 0.72], ["O", 0.201, 0.4648, 0.281], ["O", 0.1495, 0.5145, 0.3816], ["O", 0.1296, 0.7511, 0.4481], ["O", 0.2424, 0.9915, 0.3706], ["Be", 0.5961, 0.5865, 0.7983], ["Hf", 0.4631, 0.2485, 0.7203], ["O", 0.9069, 0.9946, 0.7832], ["O", 0.6743, 0.2112, 0.4451], ["O", 0.7479, 0.3756, 0.6062], ["O", 0.4473, 0.1474, 0.645], ["O", 0.0038, 0.8463, 0.3692], ["Hf", 0.4608, 0.1466, 0.4724], ["O", 0.8872, 0.6733, 0.5915], ["Hf", 0.1198, 0.7225, 0.7922], ["Hf", 0.0442, 0.7218, 0.649], ["O", 0.9929, 0.1908, 0.5078], ["O", 0.9112, 0.6002, 0.8065], ["O", 0.4605, 0.1926, 0.3768], ["Hf", 0.2697, 0.3184, 0.8072], ["O", 0.8367, 0.0129, 0.2643], ["O", 0.7771, 0.8053, 0.3503], ["Hf", 0.2742, 0.1927, 0.3649], ["O", 0.8984, 0.3669, 0.496], ["O", 0.1461, 0.1568, 0.5827], ["O", 0.6471, 0.515, 0.5495], ["O", 0.7488, 0.2224, 0.7042], ["Hf", 0.8242, 0.6683, 0.3923], ["Hf", 0.7367, 0.3844, 0.5157], ["Hf", 0.6548, 0.8422, 0.6324], ["O", 0.7639, 0.1119, 0.5669], ["Hf", 0.2009, 0.2701, 0.5037], ["Hf", 0.3311, 0.5149, 0.3548], ["Hf", 0.0121, 0.5289, 0.4413], ["O", 0.137, 0.8919, 0.84], ["O", 0.8625, 0.1296, 0.3865], ["O", 0.1098, 0.651, 0.2546], ["Hf", 0.9408, 0.1128, 0.5952], ["O", 0.1806, 0.5822, 0.4933], ["Hf", 0.7889, 0.7365, 0.535], ["Hf", 0.6069, 0.7972, 0.3756], ["O", 0.4334, 0.9713, 0.435], ["O", 0.4911, 0.8386, 0.8167], ["O", 0.706, 0.0442, 0.7794], ["Hf", 0.4741, 0.915, 0.7375], ["Hf", 0.2882, 0.6152, 0.5714], ["O", 0.4465, 0.701, 0.6305], ["Hf", 0.3594, 0.635, 0.8342], ["O", 0.5844, 0.3639, 0.4544], ["O", 0.822, 0.0142, 0.6706], ["O", 0.2071, 0.6652, 0.8503], ["O", 0.4989, 0.6475, 0.319], ["O", 0.6574, 0.39, 0.721], ["O", 0.9262, 0.8271, 0.4736], ["Hf", 0.0264, 0.4763, 0.3079], ["Hf", 0.1177, 0.92, 0.4481], ["O", 0.5831, 0.7927, 0.7225], ["O", 0.6342, 0.1805, 0.3118], ["O", 0.2869, 0.4492, 0.8656], ["O", 0.4389, 0.2719, 0.8404], ["O", 0.2745, 0.0034, 0.5134], ["O", 0.3047, 0.7998, 0.352], ["Hf", 0.6505, 0.1584, 0.6231], ["O", 0.9584, 0.3501, 0.7656], ["Be", 0.8709, 0.6908, 0.7579], ["O", 0.1667, 0.1434, 0.8484], ["Hf", 0.6925, 0.5089, 0.6427], ["O", 0.8763, 0.3832, 0.3741], ["Hf", 0.6869, 0.8489, 0.7963], ["O", 0.3295, 0.9568, 0.2668], ["Hf", 0.79, 0.1326, 0.3077], ["O", 0.3709, 0.3656, 0.3095], ["O", 0.5587, 0.6688, 0.8416], ["O", 0.9141, 0.3056, 0.2668], ["O", 0.1541, 0.9162, 0.6271], ["Hf", 0.8922, 0.1538, 0.7363], ["O", 0.9909, 0.2665, 0.6552], ["O", 0.6489, 0.6612, 0.652], ["Hf", 0.1339, 0.8108, 0.314], ["O", 0.0348, 0.8668, 0.2563], ["O", 0.3274, 0.3758, 0.4202], ["O", 0.7296, 0.2871, 0.8158], ["Hf", 0.4411, 0.551, 0.6824], ["O", 0.4237, 0.6693, 0.4204], ["Hf", 0.0924, 0.0098, 0.7831], ["O", 0.6636, 0.9312, 0.4591], ["Hf", 0.9503, 0.9489, 0.3025], ["O", 0.2644, 0.1512, 0.7411], ["O", 0.7057, 0.5062, 0.3449], ["O", 0.1116, 0.1262, 0.3188], ["O", 0.5093, 0.1033, 0.7568], ["Be", 0.667, 0.1629, 0.7691], ["Hf", 0.5023, 0.4777, 0.4875], ["Hf", 0.6776, 0.3307, 0.3714], ["O", 0.1181, 0.2722, 0.7514], ["O", 0.3359, 0.4694, 0.5281], ["O", 0.1668, 0.1231, 0.4428], ["Hf", 0.2787, 0.0873, 0.5922], ["O", 0.7423, 0.6988, 0.7781], ["O", 0.2571, 0.4668, 0.6408], ["O", 0.8476, 0.5555, 0.4615], ["O", 0.5606, 0.9657, 0.6525], ["Hf", 0.1199, 0.4369, 0.7053], ["O", 0.8569, 0.6016, 0.6972], ["O", 0.9927, 0.6263, 0.352], ["O", 0.471, 0.458, 0.7675], ["O", 0.8509, 0.9089, 0.5817], ["Hf", 0.3134, 0.7602, 0.4434], ["Hf", 0.4491, 0.0039, 0.3437], ["Be", 0.5658, 0.8303, 0.5067], ["O", 0.476, 0.3983, 0.6559], ["O", 0.3058, 0.5537, 0.7511], ["O", 0.3755, 0.2595, 0.5196], ["O", 0.6592, 0.6453, 0.4472], ["Hf", 0.8469, 0.4401, 0.7527], ["O", 0.5713, 0.1847, 0.5442], ["O", 0.5944, 0.9457, 0.3356], ["O", 0.0252, 0.82, 0.7401], ["Hf", 0.8026, 0.1382, 0.4674], ["O", 0.1504, 0.6473, 0.6111], ["O", 0.6186, 0.7561, 0.5457], ["H", 0.1818, 0.6678, 0.2275], ["H", 0.466, 0.4158, 0.3002], ["H", 0.2004, 0.4046, 0.251], ["H", 0.3344, 0.0144, 0.2346], ["H", 0.6739, 0.2837, 0.8484], ["H", 0.3918, 0.1882, 0.8633], ["H", 0.1674, 0.9224, 0.88], ["H", 0.4987, 0.3407, 0.8686]]}, "definitions": "The barrier for holes is the channel's valence edge less the insulator's, and that for electrons is the insulator's conduction edge less the channel's. By our own rule, the glass's valence edge passes over one filled level for every 20 anions, which in oxides usually puts it 0.2 to 0.7 eV under the highest, and with nitrogen can put it further. Its conduction edge passes over up to as many empty levels that are spread over fewer than ten atoms.", "run_times": ["r²SCAN and HSE06 on the channel in our DFT code, 2 runs (3 to 12 atoms): 10 to 58 s each on 16 vCPUs (AMD EPYC).", "melt, quench and vibrations of the glass with PET-MAD, 6 runs (104 atoms): 2,281 to 2,843 s each on 4 vCPUs (AMD EPYC).", "r²SCAN relaxation of the glass in our DFT code, 6 runs (104 atoms): 133 to 531 s each on 16 vCPUs (AMD EPYC).", "levels of the glass in our DFT code, once with HSE06 and twice with dielectric-dependent PBE0, 6 runs (104 atoms): 481 to 760 s each on 16 vCPUs (AMD EPYC).", "melt and quench of the film with PET-MAD, 16 runs (131 atoms): 1,726 to 3,492 s each on 4 vCPUs (AMD EPYC).", "relaxation of the sheet on the film with PET-MAD and D3, 16 runs (167 atoms): 483 to 1,497 s each on 4 vCPUs (AMD EPYC).", "r²SCAN+rVV10 relaxation of the stack in our DFT code, 16 runs (167 atoms): 100 to 223 s each on 16 vCPUs (AMD EPYC, Intel Xeon)."]}